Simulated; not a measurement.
{"formula": "Li2InVF6", "space_group": "P1", "property": "band gap", "method": {"name": "HSE06, without phonons or spin–orbit coupling", "program": "dft", "known_error": "In our tests on 44 magnetic insulators of 3d metals, HSE06 missed the measured gap, mostly an edge of absorption, by 0.7 eV on average, and was usually too wide."}, "notes": ["The least direct gap is taken within one spin.", "HSE06's band edges were sought on its k-mesh, at points where the ground state's bands lie at or near their edges, and where its own levels pointed to a narrower gap. So a place that symmetry doesn't fix is usually taken from those bands, and is only rough.", "Excitations within a partly filled d shell can absorb light far below this gap.", "HSE06 with spin–orbit coupling isn't set up here for magnets.", "Spin–orbit coupling, which is left out, may change this gap.", "Coordinates of k are in the reciprocal axes of the conventional cell.", "The remaining notes are on the crystal's structure and ground state.", "r²SCAN+U can choose the wrong magnetic order, or give one to a crystal that really has none."], "caution": "The crystal's structure or ground state is in some doubt; see the notes after the results.", "values": {"band_gap_eV": 3.26, "gap_type": "indirect", "valence_top_at": "near k = (0.41, 0.4, 0.76)", "conduction_bottom_at": "zone-boundary point k = (0.5, 0, 0)", "least_direct_gap_eV": 3.34, "least_direct_gap_at": "zone-boundary point k = (0.5, −0.5, 0)", "band_gap_with_spin_orbit_eV": null, "sizes_of_the_largest_moments_within_atomic_spheres_μB": {"V": 1.5}}, "structure": {"cell": {"a": 5.314, "b": 5.733, "c": 5.793, "alpha": 63.49, "beta": 63.16, "gamma": 84.27}, "sites": [["Li", "1a", 0, 0, 0], ["Li", "1a", 0.2427, 0.4243, 0.1031], ["In", "1a", 0.2786, 0.7545, 0.4369], ["V", "1a", 0.5954, 0.1241, 0.5992], ["F", "1a", 0.3035, 0.2711, 0.8568], ["F", "1a", 0.3097, 0.8054, 0.8676], ["F", "1a", 0.3927, 0.2195, 0.366], ["F", "1a", 0.7642, -0.0019, 0.853], ["F", "1a", 0.8341, 0.9366, 0.3783], ["F", "1a", 0.8593, 0.4281, 0.3368]], "relaxed_in": "r²SCAN+U (U = 1 eV on V)", "starting_structure": "a calculated one from the Alexandria database"}, "ground_state": {"method": "r²SCAN+U", "program": "dft", "energy_above_hull_meV_per_atom": 72, "band_gap_eV": 1.72, "magnetic_order": "ferromagnetic", "kind_of_order_is_decided_in_this_method": false}, "notes_on_the_results": {"notes": ["Both edges belong to the majority spin.", "The remaining notes are on the crystal's structure and ground state.", "The magnetic order is undecided, since the lowest states are too close to rank with confidence.", "The gap depends on the order: in r²SCAN+U and on the same k-points, another state, with opposed spins and no net moment, has a gap that is 0.08 eV wider."]}, "run_times": {"this_property": ["HSE06 single point with band energies (10 atoms, 4×4×4 k-mesh, bands at 2 k-points, spin-polarised): 66 s on 16 vCPUs (Intel Xeon)."]}}